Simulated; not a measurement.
{"formula": "Ta6W5Mn", "space_group": "Immm", "property": "Bader charges", "method": {"name": "r²SCAN, with Bader's analysis of the density", "program": "our DFT code", "known_error": "In our tests on over 100 crystals, our DFT code's and VASP's mean charges of an element differed by 0.01 e in the median, and by about 0.3 e at most, in perchlorates, where our DFT code's match a calculation with all the electrons."}, "notes": ["Sites are numbered by element in the order of the structure's list, and are given only where an element's atoms differ by 0.05 e or more.", "A Bader charge is not an oxidation state: in a salt it's usually smaller, and in an alloy it also counts how the atoms share the space.", "Our own script averages the atoms' charges, and gives any maximum of the density on a bond between two like atoms of a non-metal or metalloid to those atoms.", "Electrons between the atoms, as in an electride, count as an atom's unless the density has a maximum there.", "The values leave out spin–orbit coupling.", "The remaining notes are on the crystal's structure and ground state.", "r²SCAN can give a metal moments that are too large, or that the real one lacks, and can choose the wrong order."], "structure": {"cell": {"a": 4.543, "b": 6.425, "c": 13.656}, "sites": [["Ta", "4g", 0, 0.2477, 0], ["Ta", "8l", 0, 0.251, 0.3329], ["W", "2b", 0, 0.5, 0.5], ["W", "4i", 0, 0, 0.1668], ["W", "4j", 0.5, 0, 0.3362], ["Mn", "2c", 0.5, 0.5, 0]], "relaxed_in": "r²SCAN", "starting_structure": "a calculated one from the Alexandria database"}, "values": {"mean_charges_e": {"Ta": 0.68, "W": -0.77, "Mn": -0.2}, "charges_of_unlike_sites_e": {"W1": -0.84, "W2": -0.69, "W3": -0.83}, "mean_basin_volumes_Å3": {"Ta": 15.0, "W": 19.1, "Mn": 14.1}}, "ground_state": {"method": "r²SCAN", "program": "our DFT code", "energy_above_hull_meV_per_atom": 39, "magnetic_order": "antiferromagnetic"}, "run_times": {"this_property": ["Our DFT code, r²SCAN single point with Bader charges (24 atoms, 240 k-points, spin-polarised): 1.9 min on 16 vCPUs (AMD EPYC)."]}}